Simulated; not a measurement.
{"formula": "MgMoF6", "space_group": "C2/m", "property": "band gap and magnetic moments under pressure", "method": {"name": "r²SCAN+U+rVV10 (U = 2.7 eV on Mo), from cells of slightly less and more volume with the shape and atoms relaxed, at 0 K", "program": "dft", "known_error": "In our tests of r²SCAN on nine mostly stiff crystals without moments, the gap's dE/d ln V was on average 1.0 eV from the measured one and its dE/dP 7 meV per GPa, though a soft crystal's error per GPa can be many times that, and those tests say nothing of a magnet's slopes."}, "notes": ["Its molecules, chains or layers are only weakly bound to one another, so the modulus, and any slope per GPa, is rough.", "The remaining notes are on the crystal's structure and ground state.", "r²SCAN+U+rVV10 can choose the wrong magnetic order, or give one to a crystal that really has none."], "caution": "Some of these results are doubtful; see the notes after them.", "structure": {"cell": {"a": 5.009, "b": 8.136, "c": 5.009, "beta": 102.42}, "sites": [["Mg", "2a", 0, 0, 0], ["Mo", "2d", 0, 0.5, 0.5], ["F", "4i", 0.2526, 0, 0.7493], ["F", "8j", 0.2489, 0.3492, 0.7474]], "relaxed_in": "r²SCAN+U+rVV10 (U = 2.7 eV on Mo)", "starting_structure": "a calculated one from the Alexandria database"}, "values": {"gap_slope_with_pressure_meV_per_GPa": -4.3, "gap_slope_with_log_volume_eV": 0.17, "least_direct_gap_slope_with_log_volume_eV": 0.07, "log_moment_slope_with_log_volume": 0.03, "hydrostatic_bulk_modulus_GPa": 38.5}, "ground_state": {"method": "r²SCAN+U+rVV10", "program": "dft", "energy_above_hull_meV_per_atom": 59, "band_gap_eV": 1.9, "magnetic_order": "antiferromagnetic"}, "notes_on_the_results": {"notes": ["With 2% less and more volume (steps of 0.02 in ln V), and the shape and atoms relaxed, in the same magnetic order, the pressure changes by +0.85 and −0.69 GPa, which is a bulk modulus of 38.5 GPa. Each 1% of volume changes a by 0.11%, b by 0.77% and c by 0.12%, and the angles too.", "The r²SCAN+U+rVV10 gap changes by −4 meV when squeezed and by +3 meV when stretched, so dE/d ln V is 0.17 eV and dE/dP is −4.3 meV per GPa.", "The least direct gap changes by −2 meV when squeezed and by +1 meV when stretched, so its dE/d ln V is 0.07 eV and its dE/dP is −1.8 meV per GPa.", "The integral of the spin density's size, which is 0.26 μB per atom, changes by −0.06% when squeezed and by +0.05% when stretched, so d ln m/d ln V is 0.03.", "Its elastic constants didn't settle whether the structure is mechanically stable, and these results are for it with its symmetry kept.", "A slope of under 1 eV in the volume is within the method's error, so even its sign is unsure.", "The remaining notes are on the crystal's structure and ground state.", "The crystal lies 59 meV per atom above another structure of this formula, one from the Materials Project in space group R-3.", "The gap in r²SCAN+U+rVV10 may be too narrow, but a U on Mo or W can also open a gap in a crystal that is really a metal."]}, "run_times": {"this_property": ["r²SCAN+U+rVV10 relaxation in a fixed cell, 7 runs (16 atoms, 200 k-points, spin-polarised): from 9 s (1 step) to 59 s (4 steps) on 16 vCPUs, summing to 4.7 min.", "r²SCAN+U+rVV10 single point with band energies, 3 runs (16 atoms, 200 k-points, bands at 56 k-points, spin-polarised): 10 to 23 s each on 16 vCPUs, summing to 50 s.", "Together these used 89 vCPU-minutes."]}}